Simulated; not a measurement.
{"material": "Fm-3m Al(111) on P-3m1 Ta₂C(01-11)", "family": "joints between two conductors", "design": {"substrate": "Ta2C", "film": "Al", "fit": 1}, "method": "One abrupt interface between two stoichiometric slabs in vacuum, at 0 K, with the film strained to the substrate. Indices are on the axes of each space group's standard setting. Each crystal was relaxed beforehand in r²SCAN+rVV10 in VASP. The learned potential PET-MAD ranked its faces and endings, and with D3 chose the arrangement, and but for magnetic metals and some other magnets set the film's thinning and inner displacements and each slab's far face, which DFT holds as they are. r²SCAN+rVV10 in our DFT code (PAW, 480 eV, dipole correction) relaxed up to 6 Å on each side of the interface, and the same atoms of each slab alone, for up to three pairs of endings. The values are those of the pair with the highest work of separation less the cost of its two cuts, which is the potential's less what the bare slabs gain in DFT.", "check_against_measurements": {"summary": "The works were compared with published values for 30 pairs. The 6 pairs of solid elements, whose values rest on estimated surface energies, were 0.27 J/m² off (root mean square), but the 24 of a metal on a carbide, nitride or boride, mostly measured as liquid drops and then raised by 28% (the median by which the solid metals' calculated surface energies exceed their liquids' measured surface tensions), were 1.3 J/m² too high on average, and their differences hardly beat predicting none (1.15 against 1.26 J/m²). The work functions of 41 faces, nearly all of elements, were 0.31 eV off, and 0.11 eV too low on average. Works between other compounds, and the distance, are unchecked. About a fifth of the library was added after this comparison: most of its magnets, ordered alloys and semimetals, every crystal of over 24 atoms, and those with Pr, Nd or a noble gas.", "properties": {"work of separation": {"bar": "missed, with an error in a change of 1.18 J/m², against a bar of 0.45 and 1.44 for predicting no change", "least_change_taken_as_resolved": "1.45 J/m²"}, "contact potential": {"bar": "missed, with an error in a change of 0.41 eV, against a bar of 0.30 and 0.82 for predicting no change", "least_change_taken_as_resolved": "0.45 eV"}}}, "warnings": ["Nothing tests how far the two crystals would react in time, or whether this interface could be grown. Other faces, endings or oxygen contents can give very different values."], "substrate": {"formula": "Ta2C", "space_group": "P-3m1", "lattice_lengths_A": [3.103, 3.103, 4.935], "face": "(01-11)", "cells_in_the_ending": 1, "outer_planes_before_relaxing": "TaC, Ta at 0.4 Å, TaC at 2.5 Å, Ta at 2.7 Å", "on_the_relaxed_bare_face": "each element's outermost atom lies at a depth of 0.0 Å for C and 0.1 Å for Ta", "bare_work_function_eV": 4.57}, "film": {"formula": "Al", "space_group": "Fm-3m", "lattice_lengths_A": [3.978, 3.978, 3.978], "face": "(111)", "cells_in_the_ending": 1, "outer_planes_before_relaxing": "Al, Al at 2.3 Å", "note": "The lattice lengths are the unstrained crystal's, and the bare levels the strained film's.", "bare_work_function_eV": 4.05}, "fit": "13 cells of Al(111) on 5 of Ta₂C(01-11), with [1-32] along [10-1-1], in 87.2 Å² and 153 atoms; the film is strained by −0.2% and −2.0% in the plane and +1.1% along its normal", "values": {"work_of_separation_J_per_m2": 3.02, "shortest_distance_across_A": 2.25, "contact_potential_eV": -0.52}, "standard_errors": {}, "definitions": {"work_of_separation_J_per_m2": "The energy to part the interface into two relaxed slabs, with the film still strained.", "shortest_distance_across_A": "The shortest distance between an atom of the substrate and one of the film.", "contact_potential_eV": "The film's work function less the substrate's, on the bare faces that join."}, "search": ["the learned potential PET-MAD, with D3's dispersion, relaxed 32 placings, and has a work of separation of 3.31 J/m² for this one", "Ta₂C ends, before relaxing and in one cell of its face, in TaC, Ta at 0.4 Å, TaC at 2.5 Å, Ta at 2.7 Å"], "other_endings": [], "bonding": "shortest distance across 2.25 Å (Al–C, the film's atom first); contacts within 1.17 times their covalent radii and 0.7 Å of both atoms' shortest: Al–C 2.3 per nm² at 2.25–2.27 Å, Al–Ta 34.4 per nm² at 2.65–3.38 Å", "structure": {"cell_A": [[4.654, 5.619, 0.0], [-10.859, 5.619, 0.0], [0.0, 0.0, 38.4]], "symbols": "Ta C Ta Ta C Ta Ta C Ta Ta C Ta Ta C Ta Ta C Ta Ta C Ta Ta C Ta Ta C Ta Ta C Ta Ta C Ta Ta C Ta Ta C Ta Ta C Ta Ta C Ta Ta C Ta Ta C Ta Ta C Ta Ta C Ta Ta C Ta Ta C Ta Ta C Ta Ta C Ta Ta C Ta Ta C Ta Al Al Al Al Al Al Al Al Al Al Al Al Al Al Al Al Al Al Al Al Al Al Al Al Al Al Al Al Al Al Al Al Al Al Al Al Al Al Al Al Al Al Al Al Al Al Al Al Al Al Al Al Al Al Al Al Al Al Al Al Al Al Al Al Al Al Al Al Al Al Al Al Al Al Al Al Al Al", "substrate_atoms": 75, "positions_from_the_learned_potential_A": [[-4.65, 6.68, 7.51], [-9.31, 5.23, 7.47], [-6.21, 9.36, 7.77], [-9.31, 5.38, 9.77], [-6.21, 9.48, 9.89], [-4.66, 7.95, 10.06], [-6.21, 9.72, 12.07], [-4.65, 8.19, 12.26], [-6.21, 6.66, 12.45], [-4.66, 8.42, 14.45], [-6.2, 6.89, 14.65], [-6.21, 10.97, 14.76], [-6.22, 7.05, 16.84], [-7.75, 5.56, 16.99], [-4.63, 9.66, 17.09], [-1.55, 6.68, 7.51], [-6.2, 5.23, 7.47], [-3.1, 9.36, 7.77], [-6.21, 5.38, 9.77], [-3.1, 9.48, 9.89], [-1.55, 7.95, 10.06], [-7.76, 4.1, 12.07], [-1.55, 8.19, 12.26], [-3.1, 6.66, 12.45], [-1.55, 8.43, 14.44], [-3.09, 6.89, 14.62], [-7.75, 5.37, 14.77], [-3.08, 7.09, 16.79], [-4.62, 5.59, 16.95], [-6.19, 4.1, 17.11], [1.55, 6.68, 7.51], [-3.1, 5.23, 7.47], [-4.65, 3.74, 7.77], [-3.1, 5.38, 9.77], [-4.65, 3.86, 9.89], [-3.1, 2.33, 10.06], [-4.65, 4.1, 12.07], [-3.1, 2.57, 12.26], [-0.0, 6.66, 12.45], [-3.1, 2.8, 14.45], [0.0, 6.89, 14.62], [-4.64, 5.37, 14.77], [0.02, 7.08, 16.78], [-1.55, 5.57, 16.96], [-3.13, 4.05, 17.16], [-7.75, 6.68, 7.51], [3.1, 5.23, 7.47], [1.55, 3.74, 7.77], [3.1, 5.38, 9.77], [1.55, 3.86, 9.89], [-7.76, 7.95, 10.06], [1.55, 4.1, 12.07], [-7.76, 8.19, 12.26], [-9.31, 6.66, 12.45], [-7.76, 8.41, 14.46], [-9.31, 6.88, 14.64], [1.54, 5.35, 14.77], [-9.36, 7.01, 16.84], [-6.23, 11.1, 16.96], [3.09, 4.0, 17.11], [0.0, 1.06, 7.51], [0.0, 5.23, 7.47], [-1.55, 3.74, 7.77], [0.0, 5.38, 9.77], [-1.55, 3.86, 9.89], [-0.0, 2.33, 10.06], [-1.55, 4.1, 12.07], [-0.0, 2.57, 12.26], [-1.55, 1.04, 12.45], [-0.0, 2.79, 14.46], [-1.56, 1.25, 14.62], [-1.55, 5.36, 14.78], [-1.55, 1.37, 16.79], [1.53, 5.5, 16.98], [-0.07, 4.05, 17.16], [-7.81, 4.7, 30.93], [-6.31, 4.11, 28.6], [-2.89, 8.72, 26.29], [-7.83, 4.68, 23.97], [-6.35, 4.06, 21.64], [-3.03, 8.58, 19.24], [-5.06, 5.13, 30.93], [-3.56, 4.55, 28.6], [-4.8, 3.53, 26.29], [-5.08, 5.11, 23.97], [-3.64, 4.54, 21.68], [-4.88, 3.23, 19.33], [-1.48, 0.81, 30.93], [0.02, 0.22, 28.6], [3.43, 4.83, 26.29], [-1.5, 0.79, 23.97], [0.03, 0.22, 21.71], [3.38, 5.03, 19.57], [-9.6, 6.86, 30.93], [-8.1, 6.28, 28.6], [-9.34, 5.26, 26.29], [-9.62, 6.84, 23.97], [-8.09, 6.24, 21.65], [-9.47, 5.39, 19.45], [-6.85, 7.29, 30.93], [-5.35, 6.71, 28.6], [-6.59, 5.69, 26.29], [-6.87, 7.27, 23.97], [-5.37, 6.65, 21.53], [-6.84, 5.66, 19.31], [-4.11, 7.73, 30.93], [-2.61, 7.14, 28.6], [-3.85, 6.12, 26.29], [-4.13, 7.71, 23.97], [-2.65, 7.09, 21.54], [-4.21, 5.92, 19.06], [-3.27, 2.97, 30.93], [-1.77, 2.38, 28.6], [1.64, 6.99, 26.29], [-3.29, 2.95, 23.97], [-1.78, 2.33, 21.69], [1.59, 6.98, 19.13], [-0.53, 3.4, 30.93], [0.97, 2.82, 28.6], [-0.27, 1.8, 26.29], [-0.55, 3.38, 23.97], [0.97, 2.77, 21.69], [-0.22, 1.93, 19.18], [2.22, 3.84, 30.93], [-7.14, 8.87, 28.6], [-8.38, 7.85, 26.29], [2.2, 3.82, 23.97], [-7.15, 8.83, 21.67], [-8.41, 7.95, 19.3], [-5.9, 9.89, 30.93], [-4.4, 9.3, 28.6], [-5.64, 8.28, 26.29], [-5.92, 9.87, 23.97], [-4.41, 9.23, 21.65], [-5.8, 8.4, 19.27], [-2.32, 5.56, 30.93], [-0.82, 4.98, 28.6], [-2.06, 3.96, 26.29], [-2.34, 5.55, 23.97], [-0.89, 5.01, 21.72], [-2.04, 3.82, 19.6], [0.43, 6.0, 30.93], [1.93, 5.41, 28.6], [0.69, 4.39, 26.29], [0.41, 5.98, 23.97], [1.91, 5.44, 21.75], [0.72, 4.44, 19.66], [-1.36, 8.16, 30.93], [0.14, 7.57, 28.6], [-1.1, 6.55, 26.29], [-1.38, 8.14, 23.97], [0.11, 7.53, 21.62], [-1.38, 6.26, 19.01]], "relaxed_positions_A": [[-4.65, 6.68, 7.51], [-9.31, 5.23, 7.47], [-6.21, 9.36, 7.77], [-9.31, 5.38, 9.77], [-6.21, 9.48, 9.89], [-4.66, 7.95, 10.06], [-6.21, 9.72, 12.07], [-4.65, 8.19, 12.26], [-6.21, 6.66, 12.45], [-4.66, 8.42, 14.44], [-6.2, 6.89, 14.63], [-6.19, 10.96, 14.75], [-6.22, 7.04, 16.83], [-7.75, 5.55, 16.96], [-4.62, 9.65, 17.07], [-1.55, 6.68, 7.51], [-6.2, 5.23, 7.47], [-3.1, 9.36, 7.77], [-6.21, 5.38, 9.77], [-3.1, 9.48, 9.89], [-1.55, 7.95, 10.06], [-7.76, 4.1, 12.07], [-1.55, 8.19, 12.26], [-3.1, 6.66, 12.45], [-1.55, 8.43, 14.44], [-3.09, 6.89, 14.62], [-7.74, 5.35, 14.76], [-3.07, 7.08, 16.79], [-4.61, 5.59, 16.96], [-6.18, 4.08, 17.08], [1.55, 6.68, 7.51], [-3.1, 5.23, 7.47], [-4.65, 3.74, 7.77], [-3.1, 5.38, 9.77], [-4.65, 3.86, 9.89], [-3.1, 2.33, 10.06], [-4.65, 4.1, 12.07], [-3.1, 2.57, 12.26], [0.0, 6.66, 12.45], [-3.1, 2.81, 14.45], [0.01, 6.89, 14.63], [-4.63, 5.37, 14.78], [0.05, 7.06, 16.79], [-1.53, 5.58, 16.97], [-3.1, 4.05, 17.11], [-7.75, 6.68, 7.51], [3.1, 5.23, 7.47], [1.55, 3.74, 7.77], [3.1, 5.38, 9.77], [1.55, 3.86, 9.89], [-7.76, 7.95, 10.06], [1.55, 4.1, 12.07], [-7.76, 8.19, 12.26], [-9.31, 6.66, 12.45], [-7.77, 8.41, 14.45], [-9.31, 6.87, 14.63], [1.56, 5.34, 14.75], [-9.35, 7.0, 16.82], [-6.22, 11.09, 16.94], [3.1, 3.99, 17.07], [0.0, 1.06, 7.51], [0.0, 5.23, 7.47], [-1.55, 3.74, 7.77], [0.0, 5.38, 9.77], [-1.55, 3.86, 9.89], [-0.0, 2.33, 10.06], [-1.55, 4.1, 12.07], [0.0, 2.57, 12.26], [-1.55, 1.04, 12.45], [-0.01, 2.79, 14.46], [-1.55, 1.25, 14.63], [-1.53, 5.36, 14.78], [-1.55, 1.36, 16.81], [1.54, 5.48, 16.95], [-0.04, 4.03, 17.11], [-7.78, 4.77, 30.95], [-6.28, 4.19, 28.62], [-2.86, 8.79, 26.3], [-7.8, 4.75, 23.98], [-6.31, 4.11, 21.67], [-3.01, 8.61, 19.23], [-5.03, 5.2, 30.95], [-3.53, 4.62, 28.62], [-4.77, 3.6, 26.3], [-5.05, 5.19, 23.98], [-3.59, 4.59, 21.69], [-4.83, 3.32, 19.33], [-1.45, 0.88, 30.95], [0.05, 0.3, 28.62], [3.46, 4.9, 26.3], [-1.47, 0.86, 23.98], [0.06, 0.26, 21.7], [3.42, 5.06, 19.51], [-9.57, 6.93, 30.95], [-8.07, 6.35, 28.62], [-9.31, 5.33, 26.3], [-9.59, 6.91, 23.98], [-8.05, 6.27, 21.66], [-9.4, 5.41, 19.44], [-6.82, 7.36, 30.95], [-5.32, 6.78, 28.62], [-6.56, 5.76, 26.3], [-6.84, 7.35, 23.98], [-5.31, 6.69, 21.59], [-6.73, 5.67, 19.35], [-4.08, 7.8, 30.95], [-2.58, 7.21, 28.62], [-3.82, 6.19, 26.3], [-4.1, 7.78, 23.98], [-2.6, 7.15, 21.58], [-4.08, 5.95, 19.12], [-3.24, 3.04, 30.95], [-1.74, 2.46, 28.62], [1.67, 7.06, 26.3], [-3.26, 3.02, 23.98], [-1.75, 2.39, 21.66], [1.64, 7.07, 19.22], [-0.5, 3.47, 30.95], [1.0, 2.89, 28.62], [-0.24, 1.87, 26.3], [-0.52, 3.46, 23.98], [1.01, 2.82, 21.67], [-0.18, 1.95, 19.2], [2.25, 3.91, 30.95], [-7.11, 8.94, 28.62], [-8.35, 7.92, 26.3], [2.23, 3.89, 23.98], [-7.1, 8.87, 21.67], [-8.37, 7.97, 19.27], [-5.87, 9.96, 30.95], [-4.37, 9.37, 28.62], [-5.61, 8.36, 26.3], [-5.89, 9.94, 23.98], [-4.37, 9.28, 21.66], [-5.76, 8.39, 19.26], [-2.29, 5.64, 30.95], [-0.79, 5.05, 28.62], [-2.03, 4.03, 26.3], [-2.31, 5.62, 23.98], [-0.85, 5.05, 21.71], [-1.98, 3.89, 19.54], [0.46, 6.07, 30.95], [1.96, 5.48, 28.62], [0.72, 4.47, 26.3], [0.44, 6.05, 23.98], [1.93, 5.47, 21.73], [0.76, 4.48, 19.6], [-1.33, 8.23, 30.95], [0.17, 7.64, 28.62], [-1.07, 6.63, 26.3], [-1.35, 8.21, 23.98], [0.14, 7.59, 21.63], [-1.31, 6.39, 19.07]], "largest_force_eV_per_A": 0.049}, "run_times": ["structure search with the learned potential PET-MAD and D3 (153 atoms): 158 s on 16 vCPUs (Intel Xeon).", "r²SCAN+rVV10 relaxation of a slab in our DFT code, 3 runs (75 to 153 atoms): 22 to 593 s each on 16 vCPUs (AMD EPYC).", "r²SCAN+rVV10 single point of a slab in our DFT code, 3 runs (75 to 153 atoms): 29 to 264 s each on 16 vCPUs (AMD EPYC)."]}